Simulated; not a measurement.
{"formula": "BaSr2O3", "space_group": "P-3m1", "property": "large polarons", "method": {"name": "r²SCAN, by Fröhlich's model and Feynman's solution of it, from the band masses, the Born charges and the vibrations at Γ", "program": "dft", "known_error": "In our tests on six simple semiconductors and halides, the electrons' coupling lay within 20% of the value that follows from measurements in five (listed by Devreese, arXiv:cond-mat/0004497) and was half of it in CuCl (whose measured phonon we took from memory), and holes, edges of d or f bands and compounds of Pb, Bi or Po weren't tested."}, "notes": ["Masses are in electron masses, at the polar phonons' energy from each band edge, and α is the Fröhlich coupling. The model leaves out short-range forces, which can trap a carrier whatever its α.", "The remaining notes are on the crystal's structure and ground state.", "The gap in r²SCAN is typically 20 to 30% too narrow, by our tests."], "structure": {"cell": {"a": 3.731, "c": 9.195}, "sites": [["Ba", "1a", 0, 0, 0], ["Sr", "2d", "1/3", "2/3", 0.3404], ["O", "1b", 0, 0, 0.5], ["O", "2d", "1/3", "2/3", 0.8189]], "relaxed_in": "r²SCAN", "starting_structure": "a calculated one from the Open Quantum Materials Database"}, "values": {"electron_frohlich_coupling": 2.82, "electron_polaron_binding_meV": 159, "electron_polaron_mass_m_e": 1.0, "hole_frohlich_coupling": null, "hole_polaron_binding_meV": null, "hole_polaron_mass_m_e": null, "mean_longitudinal_polar_phonon_meV": 54}, "ground_state": {"method": "r²SCAN", "program": "dft", "energy_above_hull_meV_per_atom": 20, "magnetic_order": "none"}, "notes_on_the_results": {"notes": ["ε∞ is 3.68 and ε₀ is 24.4, and 1/ε∞ − 1/ε₀, as a mean over directions, is 0.231. The longitudinal polar modes that screen most lie at about 55 meV.", "Electrons, at M: the conductivity mass is 0.55, and α uses ⟨√m⟩² = 0.59. Summed over the polar modes, α is 2.82, and with a mean phonon of 54 meV the length √(ħ/2mω) is 10.9 Å. The polaron is bound by 159 meV, and its mass is 1.0. By direction and band, the masses run from about 0.39 to 1.3 or more, so one mass stands for them only roughly.", "Holes, at M: the conductivity mass is 1.5, and α uses ⟨√m⟩² = 1.9, over 2 bands. Summed over the polar modes, α is 5.04, and with a mean phonon of 54 meV the length √(ħ/2mω) is 6.1 Å. The polaron is bound by 294 meV, and its mass is 13. With the band's anisotropy, the coupling is taken to add to the polaron's mass as α = 6.35 would in a round band. The bands' mixing, which is left out, would make the polaron heavier. By direction and band, the masses run from about 0.66 to 8.6 or more, so one mass stands for them only roughly. The polaron's mass is unsure, since at so strong a coupling it rises steeply with any error in α, and the carrier may trap itself. None of these numbers for the holes counts as a value, since in r²SCAN another valley at Γ, or a flat stretch of the band, lies within 0.05 eV of their edge, and the model leaves that out."]}, "run_times": {"this_property": ["r²SCAN DFPT Γ-point phonons, permittivity and Born charges with their ground state (6 atoms, 72 k-points, further k-points of its own for the field's response): 23 s on 4 vCPUs (Intel Xeon Platinum 8488C).", "r²SCAN single point with band energies, 3 runs (6 atoms, 72 k-points): from 3 s (bands at 4 k-points) to 16 s (bands at 98 k-points) on 4 vCPUs, summing to 26 s.", "Together these used 3.3 vCPU-minutes."]}}